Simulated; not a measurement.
{"formula": "Ba3MgMo2O9", "space_group": "C2", "property": "orbital make-up of the electronic states", "method": {"name": "r²SCAN+U (U = 2.7 eV on Mo), with Löwdin's projections of the states", "program": "our DFT code", "known_error": "In our tests on eleven compounds of Cr to Ni, VASP's U, which acts on other orbitals than our DFT code's, gave the d states 1 to 9 points more of the valence edge, in one made the lowest empty state another band's, and moved the d states' centre up by up to 0.4 eV and the anion's p down by up to 0.6 in the five where those were compared, while another choice of orbitals often changes a share by 10 to 60% of itself."}, "notes": ["Our DFT code projects the states on free atoms' orbitals, made orthogonal by Löwdin's method, and our own script averages over energy, so counts and shares are approximate.", "A shell's centre is the mean energy of the middle 80% of its filled states, over all its element's atoms, and its marks are the means around their 10% and 90% points. Its count includes its share of the bonds, so a formally empty shell has one too.", "What a shell has below the lowest energy that is counted, as in the 2s bands of N, O and F, is left out, so its count can be short.", "Energies are from the valence-band top, and states are counted down to −12 eV, or −17 for Ba 5p. A shell may have gaps between its marks, so its centre is a mean and needn't be a level. Weight in a distant band can pull a mark far out, and the centre too.", "The U lowers the filled states of the shell that it acts on and raises the empty ones, so these figures depend on its size.", "The shares of the highest filled and the lowest empty state are means over any states that are degenerate with them. Those within 0.3 eV can differ, since a flatter band nearby can outweigh that state.", "The rest of the states lies in shells that aren't named, such as most elements' outer s, or in no orbital, as between the atoms. Most metals' empty p shells aren't projected on, so their neighbours' counts and shares take in part of that weight.", "The empty d shell of Ba is projected on for the shares, and not for the counts.", "The d shell of Ba is wide enough to take in part of the neighbours' states, so its weight in the filled states can be too high.", "These states are calculated without spin–orbit coupling, which would split Ba 5p.", "The remaining notes are on the crystal's structure and ground state.", "The gap in r²SCAN+U may be too narrow, but a U on Mo or W can also open a gap in a crystal that is really a metal.", "r²SCAN+U can choose the wrong magnetic order, or give one to a crystal that really has none.", "A U can give moments to a compound with one d electron that really has none, as it does the metal SrVO₃, and VO₂, whose ions really pair.", "With a U, an order of the d orbitals can distort a crystal far more than it really does."], "caution": "The crystal's structure or ground state is in some doubt; see the notes after the results.", "structure": {"cell": {"a": 10.031, "b": 5.716, "c": 7.052, "beta": 90.93}, "sites": [["Ba", "2a", 0, 0, 0], ["Ba", "4c", 0.1665, 0.4946, 0.3361], ["Mg", "2b", 0, 0.9993, 0.5], ["Mo", "4c", 0.1658, 0.4945, 0.8248], ["O", "2a", 0, 0.4987, 0], ["O", "4c", 0.0862, 0.2519, 0.6735], ["O", "4c", 0.0877, 0.736, 0.681], ["O", "4c", 0.1726, 0.9913, 0.3285], ["O", "4c", 0.247, 0.2735, 0.0012]], "relaxed_in": "r²SCAN+U (U = 2.7 eV on Mo)", "starting_structure": "a calculated one from the Alexandria database"}, "values": {"filled_shells": {"Ba 5p": {"electrons_per_atom": 5.9, "centre_eV": -11.91, "lower_mark_eV": -12.2, "upper_mark_eV": -10.4}, "Mo 4d": {"electrons_per_atom": 3.5, "centre_eV": -4.89, "lower_mark_eV": -6.5, "upper_mark_eV": -1.0}, "O 2p": {"electrons_per_atom": 5.1, "centre_eV": -3.62, "lower_mark_eV": -5.9, "upper_mark_eV": -2.1}}, "shares_within_0.3_eV_of_the_valence_band_top_percent": {"Mo 4d": 47, "O 2p": 46, "Ba 5d": 4, "the rest": 3}, "shares_within_0.3_eV_of_the_conduction_band_bottom_percent": {"Mo 4d": 66, "O 2p": 26, "Ba 5d": 4, "the rest": 4}, "shares_of_the_highest_filled_state_percent": {"O 2p": 51, "Mo 4d": 44, "Ba 5d": 2, "the rest": 3}, "shares_of_the_lowest_empty_state_percent": {"Mo 4d": 68, "O 2p": 23, "Ba 5d": 5, "the rest": 4}}, "ground_state": {"method": "r²SCAN+U", "program": "our DFT code", "energy_above_hull_meV_per_atom": 12, "magnetic_order": "antiferromagnetic"}, "notes_on_the_results": {"notes": ["The highest energy at which Ba 5p holds most of the states is −11.55 eV, and the next band begins 4.60 eV above that.", "The remaining notes are on the crystal's structure and ground state.", "The crystal's relaxation began in space group P-3m1 with 15 atoms in the primitive cell, and didn't keep that symmetry.", "The electrons with a U may settle in several states, and this is the lowest that a search found in this cell."]}, "run_times": {"this_property": ["Our DFT code, r²SCAN+U single point with density of states, 2 runs (30 atoms, 60 k-points, 480-point k-mesh for the density of states, spin-polarised): 8.4 to 10 min each on 16 vCPUs (AMD EPYC).", "Of these, the runs added for the analysis of the shells (methods run: r²SCAN+U) used 2.2 vCPU-hours.", "Of these, the runs added for the analysis of the band edges (methods run: r²SCAN+U) used 2.7 vCPU-hours.", "A calculation may also rest on runs that weren't added for it."]}}